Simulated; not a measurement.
{"formula": "In2SbAs", "space_group": "I-42d", "property": "shifts of the vibrations at Γ with pressure", "method": {"name": "harmonic modes at Γ, from force constants by displacements in r²SCAN+rVV10, in cells with 1% less and more volume, with the shape and atoms relaxed", "program": "The DFT code, with our own scripts for the modes and their slopes", "known_error": "In our tests on 14 insulators without moments, half of 62 measured slopes, all under 10 cm⁻¹ per GPa, were met within 0.4, and nine in ten within 1.1."}, "notes": ["A Grüneisen parameter is −d ln ν/d ln V, and a slope is that times the frequency over the bulk modulus, both at zero pressure and 0 K.", "Under 50 cm⁻¹ neither a Grüneisen parameter nor a slope counts as a value, since a small error in the forces can change them much.", "In our tests, two codes' Grüneisen parameters differed by up to 0.15 for lines above 170 cm⁻¹, and mostly by up to 0.4 for those from 90 to 150, and none under 90 was compared. For a line near 90 cm⁻¹ that pressure softens fast, they were −5.9 and −4.4.", "Polar modes are taken at their transverse frequencies.", "In our tests on 20 non-magnetic metals in r²SCAN, 1.5 times the k-points along each axis changed the highest line's Grüneisen parameter by 3% or less in 18, and by 10 and 14% in the other two.", "The k-points can move a metal's low modes far: in our tests a denser mesh raised one by half in one metal, and made a large imaginary one real in another.", "The values leave out spin–orbit coupling."], "caution": "The crystal's structure or ground state is in some doubt; see the notes after the results.", "structure": {"cell": {"a": 6.307, "c": 12.569}, "sites": [["In", "8d", 0.2728, 0.25, 0.125], ["Sb", "4a", 0, 0, 0], ["As", "4b", 0, 0, 0.5]], "relaxed_in": "r²SCAN+rVV10", "starting_structure": "a calculated one from the Alexandria database"}, "values": {"highest_mode_slope_cm-1_per_GPa": 6.5, "highest_mode_gruneisen_parameter": 1.56, "least_gruneisen_parameter_of_modes_from_50_cm-1": -0.7, "modes": [{"frequency_cm-1": 44, "symmetry": "E", "allowed_in": "Raman and infrared", "gruneisen_parameter": null, "slope_cm-1_per_GPa": null, "kinetic_energy_and_motion": "In 62%, Sb 29%"}, {"frequency_cm-1": 59, "symmetry": "E", "allowed_in": "Raman and infrared", "gruneisen_parameter": -0.7, "slope_cm-1_per_GPa": -0.8, "kinetic_energy_and_motion": "In 71%, As 18%"}, {"frequency_cm-1": 67, "symmetry": "B1", "allowed_in": "Raman", "gruneisen_parameter": -0.5, "slope_cm-1_per_GPa": -0.6, "kinetic_energy_and_motion": "In 60%, Sb 30%"}, {"frequency_cm-1": 68, "symmetry": "B2", "allowed_in": "Raman and infrared", "gruneisen_parameter": -0.5, "slope_cm-1_per_GPa": -0.6, "kinetic_energy_and_motion": "In 63%, Sb 20%, As 17%"}, {"frequency_cm-1": 141, "symmetry": "A1", "allowed_in": "Raman", "gruneisen_parameter": 1.2, "slope_cm-1_per_GPa": 3.3, "kinetic_energy_and_motion": "In 100%"}, {"frequency_cm-1": 141, "symmetry": "A2", "allowed_in": "neither Raman nor infrared", "gruneisen_parameter": 1.2, "slope_cm-1_per_GPa": 3.2, "kinetic_energy_and_motion": "In 100%"}, {"frequency_cm-1": 152, "symmetry": "E", "allowed_in": "Raman and infrared", "gruneisen_parameter": 1.4, "slope_cm-1_per_GPa": 4.1, "kinetic_energy_and_motion": "Sb 64%, As 26%; stretches In–Sb"}, {"frequency_cm-1": 161, "symmetry": "A2", "allowed_in": "neither Raman nor infrared", "gruneisen_parameter": 1.2, "slope_cm-1_per_GPa": 3.6, "kinetic_energy_and_motion": "In 100%"}, {"frequency_cm-1": 161, "symmetry": "B1", "allowed_in": "Raman", "gruneisen_parameter": 1.4, "slope_cm-1_per_GPa": 4.2, "kinetic_energy_and_motion": "Sb 68%, In 19%; stretches In–Sb"}, {"frequency_cm-1": 176, "symmetry": "B2", "allowed_in": "Raman and infrared", "gruneisen_parameter": 1.45, "slope_cm-1_per_GPa": 4.9, "kinetic_energy_and_motion": "Sb 51%, In 49%; stretches In–Sb"}, {"frequency_cm-1": 179, "symmetry": "E", "allowed_in": "Raman and infrared", "gruneisen_parameter": 1.54, "slope_cm-1_per_GPa": 5.3, "kinetic_energy_and_motion": "Sb 58%, In 41%; stretches In–Sb"}, {"frequency_cm-1": 199, "symmetry": "E", "allowed_in": "Raman and infrared", "gruneisen_parameter": 1.52, "slope_cm-1_per_GPa": 5.8, "kinetic_energy_and_motion": "As 60%, In 33%; stretches In–As"}, {"frequency_cm-1": 204, "symmetry": "B1", "allowed_in": "Raman", "gruneisen_parameter": 1.63, "slope_cm-1_per_GPa": 6.4, "kinetic_energy_and_motion": "As 76%, In 21%; stretches In–As"}, {"frequency_cm-1": 213, "symmetry": "B2", "allowed_in": "Raman and infrared", "gruneisen_parameter": 1.66, "slope_cm-1_per_GPa": 6.8, "kinetic_energy_and_motion": "As 66%, In 34%; stretches In–As"}, {"frequency_cm-1": 216, "symmetry": "E", "allowed_in": "Raman and infrared", "gruneisen_parameter": 1.56, "slope_cm-1_per_GPa": 6.5, "kinetic_energy_and_motion": "As 69%, In 30%; stretches In–As"}], "bulk_modulus_GPa": 52, "percent_change_of_axes_for_1_percent_of_volume": {"a": 0.34, "c": 0.33}}, "ground_state": {"method": "r²SCAN+rVV10", "program": "dft", "energy_above_hull_meV_per_atom": 9, "magnetic_order": "none"}, "notes_on_the_results": {"notes": ["A separate calculation of its harmonic spectrum, by frozen waves, found no imaginary mode at its own wavevectors.", "The remaining notes are on the crystal's structure and ground state.", "In r²SCAN+rVV10, a gap as narrow as this crystal's is often half the real one, or less."]}, "run_times": {"this_property": ["r²SCAN+rVV10 relaxation in a fixed cell, 5 runs (8 atoms, 392 k-points): from 9 s (1 step) to 18 s (3 steps) on 16 vCPUs, summing to 63 s.", "r²SCAN+rVV10 finite-difference Γ-point phonons with their ground state, 3 runs (8 atoms, 392 k-points): 4.9 to 5.7 min each on 16 vCPUs (AMD EPYC), summing to 16 min.", "Together these used 4.6 vCPU-hours."]}}